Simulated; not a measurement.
{"formula": "Mg4ZnO5", "space_group": "C2/m", "property": "surface energy and band edges", "of": {"face": "(1 0 1)", "termination": "Mg4ZnO5, with Mg4ZnO5 at 2.11 Å beneath it as cut"}, "method": {"name": "r²SCAN on a slab, with HSE06 for the band edges that are marked so", "program": "dft", "known_error": "In our tests on ten faces, ionisation energies were on average 0.4 eV off in HSE06 and 0.8 in r²SCAN, and up to 1.1 and 1.7 too low (MgO), and seven faces' affinities 0.3 and 0.4 eV off on average, and up to 0.9 and 1.2; the surface energy is untested."}, "notes": ["The band edges are the crystal's own, and leave out the face's states in the gap.", "The cut breaks 18.0 Mg–O (2.09 to 2.11 Å) and 4.5 Zn–O (2.13 Å) bonds per nm², for the two new faces together.", "The slab is bare and stoichiometric. A learned potential (PET-OMat) chose its cut and starting positions, from which r²SCAN relaxed it, with its middle held. A reconstruction may have been missed.", "The remaining notes are on the crystal's structure and ground state.", "The gap in r²SCAN is typically 20 to 30% too narrow, by our tests."], "values": {"surface_energy_J_per_m2": 1.04, "ionisation_energy_eV": 5.23, "electron_affinity_eV": 0.88, "ionisation_energy_hse06_eV": 5.97, "electron_affinity_hse06_eV": 0.57, "gap_at_face_eV": 3.53, "filled_surface_states_above_valence_top_eV": 0.13, "empty_surface_states_below_conduction_bottom_eV": 0.69, "tensile_surface_stress_averaged_over_directions_N_per_m": 3.7, "outer_atoms_move_out_from_slab_middle_A": {"O": 0.02, "Mg": -0.03, "Zn": -0.01}}, "structure": {"cell": {"a": 9.89, "b": 2.984, "c": 7.304, "beta": 119.53}, "sites": [["Mg", "4i", 0.2017, 0, 0.7996], ["Mg", "4i", 0.4016, 0, 0.602], ["Zn", "2a", 0, 0, 0], ["O", "2c", 0, 0, 0.5], ["O", "4i", 0.2013, 0, 0.303], ["O", "4i", 0.3974, 0, 0.1022]], "relaxed_in": "r²SCAN", "starting_structure": "a calculated one from the Alexandria database", "slab": {"atoms": 80, "thickness_A": 16.9, "surface_cell": {"a": 2.98, "b": 14.91, "gamma": 90.0}}}, "ground_state": {"method": "r²SCAN", "program": "dft", "energy_above_hull_meV_per_atom": 18, "magnetic_order": "none"}, "run_times": {"this_property": ["The learned potential PET-OMat, first guess at the structure, which DFT may not use (10 atoms): 7 s on 4 vCPUs (Intel Xeon).", "The learned potential PET-OMat, screening and relaxations of candidate slabs, 3 runs (at most 128 atoms): from 40 s (1 face) to 2.1 min (18 faces) on 16 vCPUs, summing to 4.2 min.", "r²SCAN relaxation in a fixed cell, 6 runs (cell with vacuum): from 11 s (50 atoms, 9 k-points, 4 steps) to 51 s (120 atoms, 6 k-points, 4 steps) on 16 vCPUs (AMD EPYC), summing to 3.0 min.", "r²SCAN single point, 7 runs (cell with vacuum): from 9 s (50 atoms, 12 k-points) to 53 s (120 atoms, 8 k-points) on 16 vCPUs (AMD EPYC), summing to 3.2 min.", "r²SCAN single point, 5 runs: from 6 s (10 atoms, 168 k-points) to 32 s (50 atoms, 4 k-points, cell with vacuum) on 4 vCPUs, summing to 83 s.", "r²SCAN single point with band energies, 3 runs (cell with vacuum): from 51 s (80 atoms, 12 k-points, bands at 20 k-points) to 1.9 min (120 atoms, 8 k-points, bands at 22 k-points) on 16 vCPUs (AMD EPYC), summing to 3.9 min.", "r²SCAN single point with band energies (10 atoms, 81 k-points, bands at 1 k-point): 5 s on 4 vCPUs (AMD EPYC).", "HSE06 single point with band energies (10 atoms, 81 k-points, bands at 4 k-points): 10 s on 16 vCPUs (Intel Xeon).", "HSE06 single point, 3 runs (cell with vacuum): from 4.1 min (50 atoms, 4 k-points) to 2.5 h (80 atoms, 6 k-points) on 16 vCPUs (AMD EPYC), summing to 2.6 h.", "Together these used 46 vCPU-hours.", "These runs were for 3 cuts of its faces together."]}}